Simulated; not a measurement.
{"formula": "Mg2Pd2AgZn5", "space_group": "P4/mbm", "property": "relaxed structure and formation energy", "method": {"name": "r²SCAN", "program": "dft", "known_error": "On alloys and other crystals with few anions or none in our tests, it missed measured formation enthalpies by 0.05 eV per atom and volumes by 1.5% on average. Its competing phases and elements may have used any of our builds. Put on one zero, their energies agreed within 0.13 meV per atom in nine of ten, but about one magnetic run in fifty ended in another state."}, "notes": ["A learned potential took the relaxation's first steps, and DFT finished it. No distortion of lower symmetry was looked for, except any that an order of spins or orbitals brings, so the crystal may be unstable against one.", "The hull is built from a list of measured and predicted phases of these elements, in the same method. Most of those were relaxed by a learned potential and then loosely by DFT, which in a few left the potential's cell as it was.", "In our tests the cohesive energies of 22 transition metals missed by 0.4 eV per atom on average, and a compound carries its elements' errors in proportion.", "The states at the Fermi level are averaged over about 0.1 eV.", "A label such as Zn1 counts that element's sites, in the structure's order.", "Our list of phases has no other structure of this formula, so none was compared."], "structure": {"cell": {"a": 8.808, "c": 4.129}, "sites": [["Mg", "4g", 0.1728, 0.6728, 0], ["Pd", "4g", 0.3782, 0.8782, 0], ["Ag", "2a", 0, 0, 0], ["Zn", "2c", 0, 0.5, 0.5], ["Zn", "8j", 0.076, 0.2008, 0.5]], "relaxed_in": "r²SCAN", "before_relaxation": {"source": "a calculated one from the Alexandria database", "space_group": "P4/mbm", "cell": {"a": 8.961, "c": 4.143}, "sites": [["Mg", "4g", 0.1717, 0.6717, 0], ["Pd", "4g", 0.3769, 0.8769, 0], ["Ag", "2a", 0, 0, 0], ["Zn", "2c", 0, 0.5, 0.5], ["Zn", "8j", 0.0777, 0.1998, 0.5]]}}, "values": {"formation_energy_eV_per_atom": -0.311, "energy_above_hull_meV_per_atom": 70, "cohesive_energy_eV_per_atom": 2.5, "band_gap_eV": 0.0, "states_at_fermi_level_per_eV_per_atom": 0.29, "unenhanced_sommerfeld_coefficient_mJ_per_K2_per_mol_of_atoms": 0.69, "density_g_per_cm3": 7.22, "volume_Å3_per_atom": 16.02, "magnetic_order": "none", "dimensions_of_bonding": 3, "is_polar": false, "nearest_neighbours_Å": {"Mg–Pd": 2.56, "Pd–Zn": 2.56, "Ag–Zn": 2.8}, "neighbours": {"Mg": "3 Pd (1 at 2.56 and 2 at 2.63 Å), 10 Zn (2 at 2.98, 4 at 3.04 and 4 at 3.21 Å) and 2 Ag at 3.26 Å", "Pd": "3 Mg (1 at 2.56 and 2 at 2.63 Å), 6 Zn (2 at 2.56 and 4 at 2.62 Å) and 1 Pd at 3.03 Å", "Ag": "8 Zn at 2.80 Å and 4 Mg at 3.26 Å", "Zn1": "4 Pd at 2.56 Å, 4 Zn at 2.72 Å and 4 Mg at 2.98 Å", "Zn2": "2 Pd at 2.62 Å, 4 Zn (2 at 2.67, 1 at 2.72 and 1 at 2.78 Å), 2 Ag at 2.80 Å and 4 Mg (2 at 3.04 and 2 at 3.21 Å)"}, "shortest_distances_of_other_pairs_Å": {"Pd–Ag": 3.5}, "lowest_mixture_of_other_formulas": [{"formula": "Mg2PdZn3", "space_group": "R-3m", "share_of_atoms": 0.531, "formation_energy_eV_per_atom": -0.409, "structure_is_from": "Alexandria"}, {"formula": "PdZn3", "space_group": "I4/mmm", "share_of_atoms": 0.246, "formation_energy_eV_per_atom": -0.376, "structure_is_from": "the Materials Project"}, {"formula": "Mg3Ag13", "space_group": "P4mm", "share_of_atoms": 0.123, "formation_energy_eV_per_atom": -0.098, "structure_is_by_analogy": true}, {"formula": "PdZn", "space_group": "P4/mmm", "share_of_atoms": 0.1, "formation_energy_eV_per_atom": -0.596, "structure_is_from": "the Materials Project"}], "energy_above_that_mixture_meV_per_atom": 70}, "notes_on_the_results": {"notes": ["The formation energy is relative to hcp Mg, fcc Pd (ferromagnetic in r²SCAN, unlike the real metal; the moments lower that metal by about 10 meV per Pd atom), fcc Ag and hcp Zn.", "No lower state came from starting with parallel or opposed spins."]}, "run_times": {"relaxation_and_ground_state": ["The learned potential PET-MAD, first guess at the structure, which DFT may not use (20 atoms): 12 s on 4 vCPUs (AMD EPYC).", "r²SCAN single point, 5 runs (20 atoms): from 15 s (32 k-points, spin-polarised) to 46 s (108 k-points, spin-polarised, light settings) on 4 vCPUs, summing to 2.5 min.", "r²SCAN single point, 6 runs: from 12 s (20 atoms, 256 k-points) to 36 s (40 atoms, 54 k-points, spin-polarised, light settings) on 16 vCPUs (Intel Xeon), summing to 2.1 min.", "r²SCAN relaxation, 2 runs (20 atoms): 12 s (108 k-points, 4 steps) and 14 s (256 k-points, 6 steps) on 16 vCPUs.", "r²SCAN single point with band energies (20 atoms, 160 k-points, bands at 93 k-points): 30 s on 16 vCPUs (Intel Xeon).", "Together these used 60 vCPU-minutes."]}}